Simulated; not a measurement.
{"formula": "FeSi", "space_group": "P2_13", "property": "the optical frequencies, with the atoms that move in each", "method": {"name": "lattice dynamics at Γ, starting from the crystal as relaxed in AM05", "program": "VASP 6.6.1", "run_in": "AM05", "as_run": ["VASP calculated the vibrations at Γ from displacements in AM05, for the relaxed crystal."], "in_general": "The harmonic frequencies at the zone centre of the primitive cell are calculated in the ground state's own method and magnetic order, for a metal or an insulator. They leave out the longitudinal shift, anharmonicity and the rest of the zone, so they can't show that a crystal is stable. Against 15 or more crystals' measurements, r²SCAN's and HSE06's highest frequency was typically 2 or 3% off, more if soft. Our DFT code gives the force constants, or VASP the forces on displaced atoms, from which our own scripts take them. The scripts impose the crystal's symmetry and the acoustic sum rule, and find the modes."}, "notes": ["VASP calculated the vibrations at Γ from displacements in AM05, for the relaxed crystal."], "values": {"lowest_optical_vibration_at_Γ_in_cm⁻¹": 215, "highest_vibration_at_Γ_without_the_longitudinal_shift_in_cm⁻¹": 484}, "structure": {"cell": {"a": 4.396}, "sites": [["Fe", "4a", 0.1124, 0.1124, 0.1124], ["Si", "4a", 0.4086, 0.4086, 0.4086]], "relaxed_in": "AM05", "starting_structure": "a calculated one from the Materials Project"}, "notes_on_the_results": {"notes": ["Optical vibrations at Γ in cm⁻¹, each with the element that has the largest share of its kinetic energy: 215 (×2, 58% Fe), 237 (×3, 68% Fe), 256 (99% Fe), 309 (×3, 67% Fe), 357 (×3, 53% Si), 358 (×2, 58% Si), 381 (×3, 67% Si), 419 (99% Si), 484 (×3, 81% Si). In a polar crystal these are the transverse frequencies.", "Each element's frequency in cm⁻¹, if one of its atoms moved in every primitive cell, all in step, with the other atoms held, as a root mean square over sites and directions: Fe 287 and Si 363. The root mean square of all the frequencies at Γ, with the three acoustic ones as zero, is 327 cm⁻¹."]}, "run_times": {"this_calculation": ["VASP, AM05 forces in one displaced cell for Γ phonons, 4 runs (8 atoms, 432 k-points): 1.9 to 2.0 min each on 16 vCPUs (Intel Xeon), summing to 7.7 min."]}}